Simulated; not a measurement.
{"formula": "NaAuBr4", "space_group": "P2_1/c", "property": "effective masses", "method": {"name": "r²SCAN+rVV10 without spin–orbit coupling or phonons, as the bare bands' conductivity masses, averaged over each edge's carriers at 300 K", "program": "The DFT code and BoltzTraP2 26.3.1", "known_error": "We have no test on the edges of a gap that may lie between d levels, whose masses depend strongly on the functional."}, "notes": ["The layers lie in the ab plane.", "A carrier's mass is the harmonic mean over directions.", "The distance to the next band is the least at one k-point, among the states within 0.1 eV of the edge.", "Coordinates of k are in the reciprocal axes of the conventional cell.", "The remaining notes are on the crystal's structure and ground state.", "In our tests on compounds of Rh, Ir, Pd, Pt or Au with oxygen or a halogen, the gap in r²SCAN+rVV10 was typically 30 to 50% narrower than HSE06's, which may itself be too wide."], "caution": "The crystal's structure or ground state is in some doubt; see the notes after the results.", "structure": {"cell": {"a": 6.91, "b": 4.222, "c": 13.352, "beta": 117.81}, "sites": [["Na", "2a", 0, 0, 0], ["Au", "2d", 0.5, 0, 0.5], ["Br", "4e", 0.2001, 0.1846, 0.8552], ["Br", "4e", 0.3201, 0.4967, 0.1209]], "relaxed_in": "r²SCAN+rVV10", "starting_structure": "a calculated one from the Open Quantum Materials Database"}, "values": {"electron_mass_mₑ": 0.94, "electron_masses_by_direction_mₑ": {"at 10° from c": 0.62, "at 10° from the normal to the bc plane": 0.8, "along b": 3.0}, "electron_mass_within_layers_mₑ": 1.2, "electron_density_of_states_mass_mₑ": 1.1, "effective_density_of_conduction_states_at_300_K_per_cm3": 3e+19, "conduction_bottom_at": "zone-boundary point k = (0.5, 0, 0)", "distance_to_the_next_conduction_band_eV": 0.53, "hole_mass_mₑ": 2.6, "hole_masses_by_direction_mₑ": {"at 4° from the normal to the bc plane": 1.9, "along b": 2.1, "at 4° from c": 5.8}, "hole_mass_within_layers_mₑ": 2.2, "hole_density_of_states_mass_mₑ": 4.0, "effective_density_of_valence_states_at_300_K_per_cm3": 2e+20, "valence_top_at": "near k = (0.42, 0, −0.53)", "distance_to_the_next_valence_band_eV": 0.0}, "ground_state": {"method": "r²SCAN+rVV10", "program": "dft", "energy_above_hull_meV_per_atom": 0, "magnetic_order": "none"}, "notes_on_the_results": {"notes": ["The remaining notes are on the crystal's structure and ground state.", "Learned potentials relaxed some other structures of this formula and put them higher, and DFT didn't calculate them, so one may still be lower."]}, "run_times": {"this_property": ["r²SCAN+rVV10 single point with band energies, 6 runs (12 atoms, 30 k-points): from 5 s (bands at 48 k-points) to 38 s (bands at 271 k-points) on 16 vCPUs, summing to 91 s.", "r²SCAN+rVV10 single point with band energies (12 atoms, 30 k-points, bands at 1 k-point): 14 s on 4 vCPUs (Intel Xeon).", "BoltzTraP2, band interpolation and Boltzmann transport (12 atoms, 10 bands, 612 irreducible k-points): 33 s on 4 vCPUs (AMD EPYC).", "Together these used 27 vCPU-minutes."]}}